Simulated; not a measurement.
{"formula": "BaAgScS3", "space_group": "P2_1/m", "property": "effective masses", "method": {"name": "r²SCAN without spin–orbit coupling or phonons, as the bare bands' conductivity masses, averaged over each edge's carriers at 300 K", "program": "The DFT code and BoltzTraP2 26.3.1", "known_error": "In our tests against HSE06 with spin–orbit coupling, r²SCAN's mean masses were 8% off for the electrons of 12 semiconductors and 13% off for the holes of nine, which were mostly too light."}, "notes": ["A carrier's mass is the harmonic mean over directions.", "The distance to the next band is the least at one k-point, among the states within 0.1 eV of the edge.", "Coordinates of k are in the reciprocal axes of the conventional cell.", "The remaining notes are on the crystal's structure and ground state.", "r²SCAN puts Cu's and Ag's filled d levels too high, so such a compound's gap is typically 0.6 to 1.1 eV too narrow, and can close."], "structure": {"cell": {"a": 8.046, "b": 4.003, "c": 9.129, "beta": 107.89}, "sites": [["Ag", "2e", 0.0951, 0.25, 0.0954], ["Ba", "2e", 0.2246, 0.25, 0.756], ["Sc", "2e", 0.6778, 0.25, 0.6514], ["S", "2e", 0.111, 0.25, 0.3723], ["S", "2e", 0.542, 0.25, 0.3586], ["S", "2e", 0.731, 0.25, 0.9525]], "relaxed_in": "r²SCAN", "starting_structure": "a calculated one from the Open Quantum Materials Database"}, "values": {"electron_mass_mₑ": 0.59, "electron_masses_by_direction_mₑ": {"along b": 0.4, "at 6° from a": 0.47, "at 6° from the normal to the ab plane": 2.4}, "electron_density_of_states_mass_mₑ": 0.74, "effective_density_of_conduction_states_at_300_K_per_cm3": 1.6e+19, "conduction_bottom_at": "zone-boundary point k = (0, 0, 0.5)", "distance_to_the_next_conduction_band_eV": 0.33, "hole_mass_mₑ": 0.89, "hole_masses_by_direction_mₑ": {"along b": 0.4, "at 20° from [101]": 1.7, "at 12° from [10−1]": 3.6}, "hole_density_of_states_mass_mₑ": 1.2, "effective_density_of_valence_states_at_300_K_per_cm3": 3.2e+19, "valence_top_at": "Γ", "distance_to_the_next_valence_band_eV": 0.35}, "ground_state": {"method": "r²SCAN", "program": "dft", "energy_above_hull_meV_per_atom": 25, "magnetic_order": "none"}, "run_times": {"this_property": ["r²SCAN single point with band energies, 6 runs (12 atoms, 36 k-points): from 7 s (bands at 59 k-points) to 14 s (bands at 320 k-points) on 16 vCPUs (AMD EPYC), summing to 71 s.", "BoltzTraP2, band interpolation and Boltzmann transport (12 atoms, 4 bands, 686 irreducible k-points): 14 s on 4 vCPUs (AMD EPYC).", "Together these used 20 vCPU-minutes."]}}